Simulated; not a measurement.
{"formula": "Mg4Pt2GeSi", "space_group": "P-6m2", "property": "orbital make-up of the electronic states", "method": {"name": "r²SCAN, with Löwdin's projections of the states", "program": "our DFT code", "known_error": "In our tests on 61 crystals, our DFT code and VASP agreed within 0.05 eV on a centre and 1 point on a share nine times in ten, but another choice of orbitals often changes a share by 10 to 60% of itself, and typically moves a centre by 0.1 eV, or by 0.3 for an early metal's d and 0.7 for a metal's p."}, "notes": ["Our DFT code projects the states on free atoms' orbitals, made orthogonal by Löwdin's method, and our own script averages over energy, so counts and shares are approximate.", "A shell's centre is the mean energy of the middle 80% of its filled states, over all its element's atoms, and its marks are the means around their 10% and 90% points. Its count includes its share of the bonds, so a formally empty shell has one too.", "Energies are from the Fermi level, and states are counted down to −12 eV, or −17 for Ge 4s, Ge 4p and Si 3p. A shell may have gaps between its marks, so its centre is a mean and needn't be a level. Weight in a distant band can pull a mark far out, and the centre too.", "Densities of states are of both spins, and are converged to about 5%, except beside narrow peaks and in dips. Those at the Fermi level are averaged over about 0.1 eV, so beside a steep edge they take in its tail.", "The rest of the states lies in shells that aren't named, such as most elements' outer s, or in no orbital, as between the atoms. Most metals' empty p shells aren't projected on, so their neighbours' counts and shares take in part of that weight.", "These states are calculated without spin–orbit coupling, which would split Pt 5d."], "values": {"filled_shells": {"Pt 5d": {"electrons_per_atom": 9.2, "centre_eV": -4.71, "lower_mark_eV": -6.2, "upper_mark_eV": -2.9}, "Ge 4s": {"electrons_per_atom": 1.6, "centre_eV": -9.67, "lower_mark_eV": -11.4, "upper_mark_eV": -3.2}, "Ge 4p": {"electrons_per_atom": 3.6, "centre_eV": -4.15, "lower_mark_eV": -7.0, "upper_mark_eV": -1.2}, "Si 3p": {"electrons_per_atom": 3.6, "centre_eV": -4.08, "lower_mark_eV": -6.9, "upper_mark_eV": -1.1}}, "states_at_the_fermi_level_per_eV_per_atom": 0.2, "mean_states_per_eV_per_atom_in_ranges_from_the_fermi_level": {"−1.5 to 0 eV": 0.19, "−0.3 to 0 eV": 0.17, "0 to 0.3 eV": 0.27, "0 to 1.5 eV": 0.29}, "shares_at_the_fermi_level_percent": {"Si 3p": 23, "Ge 4p": 21, "Pt 5d": 16, "Ge 4s": 3, "the rest": 37}, "states_at_the_fermi_level_per_eV_per_atom_of_its_element": {"Pt 5d": 0.13, "Ge 4s": 0.044, "Ge 4p": 0.33, "Si 3p": 0.36}}, "structure": {"cell": {"a": 4.328, "c": 8.497}, "sites": [["Mg", "2g", 0, 0, 0.335], ["Mg", "2h", "1/3", "2/3", 0.1667], ["Pt", "1a", 0, 0, 0], ["Pt", "1d", "1/3", "2/3", 0.5], ["Ge", "1e", "2/3", "1/3", 0], ["Si", "1f", "2/3", "1/3", 0.5]], "relaxed_in": "r²SCAN", "starting_structure": "a calculated one from the Open Quantum Materials Database"}, "ground_state": {"method": "r²SCAN", "program": "our DFT code", "energy_above_hull_meV_per_atom": 42, "magnetic_order": "none"}, "notes_on_the_results": {"notes": ["Within 1.5 eV of the Fermi level the density of states, per eV and atom and averaged over about 0.1 eV, is highest (0.39) at the lower end of that range. Within 1.5 eV of the Fermi level it is lowest (0.14) at −0.70 eV."]}, "run_times": {"this_property": ["Our DFT code, r²SCAN single point with density of states (8 atoms, 500 k-points, 2,592-point k-mesh for the density of states): 46 s on 4 vCPUs (AMD EPYC)."]}}